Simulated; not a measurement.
{"formula": "La4Ir2Te", "space_group": "R-3m", "property": "electric field gradients and quadrupole couplings", "method": {"name": "r²SCAN+rVV10", "program": "dft", "known_error": "These runs use's own PAW data, which differ from the ground state's."}, "notes": ["The gradients are for atoms at rest. Vzz is the tensor's principal value of largest size. A coupling is the size of eQVzz/h, for the isotope's tabulated quadrupole moment Q (Stone, IAEA, INDC(NDS)-0833, 2021). A site's number counts its element's sites in the structure's order.", "Spin–orbit coupling is left out, which can move the gradients at and beside Ir and Te. In our tests it moved some heavy elements' by next to nothing, and Bi's in Bi₂Se₃ by over half."], "caution": "Some of these results are doubtful; see the notes after them.", "values": {"sites": {"La1": {"Vzz_1e21_V_per_m2": 5.41, "asymmetry": 0.0, "isotope": "139La", "quadrupole_coupling_size_MHz": 27.0, "highest_NQR_line_MHz": 5.78}, "La2": {"Vzz_1e21_V_per_m2": -3.14, "asymmetry": 0.0, "isotope": "139La", "quadrupole_coupling_size_MHz": 15.6, "highest_NQR_line_MHz": 3.35}, "Ir": {"Vzz_1e21_V_per_m2": -4.72, "asymmetry": 0.0, "Vzz_axis": "along c", "isotope": "191Ir", "quadrupole_coupling_size_MHz": 93.1, "highest_NQR_line_MHz": 46.5}, "Te": {"Vzz_1e21_V_per_m2": 5.69, "asymmetry": 0.0}}}, "structure": {"cell": {"a": 4.263, "c": 41.786}, "sites": [["La", "6c", 0, 0, 0.1259], ["La", "6c", 0, 0, 0.2804], ["Ir", "6c", 0, 0, 0.4255], ["Te", "3a", 0, 0, 0]], "relaxed_in": "r²SCAN+rVV10", "starting_structure": "a calculated one from the Alexandria database"}, "ground_state": {"method": "r²SCAN+rVV10", "program": "dft", "energy_above_hull_meV_per_atom": 24, "magnetic_order": "none"}, "notes_on_the_results": {"notes": ["By Löwdin's projections in the DFT code, Ir's d orbitals hold 8.16 electrons, and dxy + dx²−y² − (dxz + dyz)/2 − dz² is −0.03, with z along the axis of Vzz. These counts move charge from anions to cations, so they compare only between sites with like neighbours, and to about 0.03 electron. A positive imbalance makes Vzz more positive, but uneven p orbitals, which aren't counted, often outweigh it.", "The gradient at Ir is less sure than the known error says.", "At La1, La2 and Te, a coarser mesh of k-points may change the gradient by up to a quarter, or by 0.04 × 10²¹ V/m² where it is small."]}, "run_times": {"this_property": ["r²SCAN+rVV10 single point with electric field gradients (7 atoms, 2,000 k-points): 2.1 min on 4 vCPUs (Intel Xeon).", "r²SCAN+rVV10 single point with electric field gradients on a coarser k-mesh as a check (7 atoms, 1,024 k-points): 32 s on 4 vCPUs (Intel Xeon).", "r²SCAN+rVV10 single point (7 atoms, 432 k-points): 27 s on 4 vCPUs (AMD EPYC).", "Together these used 12 vCPU-minutes."]}}